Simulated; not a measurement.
{"formula": "Cu3InO6", "space_group": "Cmmm", "property": "magnetic ordering temperature, exchange couplings and magnons", "method": {"name": "r²SCAN linear response, with a classical Monte Carlo", "program": "The DFT code and UppASD 6.0.2"}, "notes": ["The spins are turned slightly, with all the electrons free to relax, and the energy is mapped on E = −Σ J e·e over pairs of unit vectors, so a positive J favours parallel spins.", "The magnons are from linear spin-wave theory without anisotropy.", "The Curie–Weiss temperature is much rougher than an ordering temperature, and can have the wrong sign where couplings compete.", "A coupling's neighbours are the number of such pairs that an atom of its first site has, on average.", "With the same couplings, quantum spins S would have mean-field and Curie–Weiss temperatures (S + 1)/S times as large as these classical ones.", "An element's sites are numbered as they come in the structure.", "The remaining notes are on the crystal's structure and ground state.", "r²SCAN can choose the wrong magnetic order, or give one to a crystal that really has none."], "caution": "Some of these results are doubtful; see the notes after them.", "structure": {"cell": {"a": 6.859, "b": 9.628, "c": 3.141}, "sites": [["Cu", "2a", 0, 0, 0], ["Cu", "4f", 0.25, 0.25, 0.5], ["In", "2b", 0.5, 0, 0], ["O", "4j", 0, 0.3475, 0.5], ["O", "8p", 0.1938, 0.1276, 0]], "relaxed_in": "r²SCAN", "starting_structure": "a calculated one from the Alexandria database"}, "values": {"neel_temperature_K": 95, "mean_field_temperature_K": 135, "curie_weiss_temperature_K": -189, "model_keeps_the_order": true, "magnon_bandwidth_meV": 72, "fastest_magnon_speed_km_per_s": 33, "slowest_magnon_speed_km_per_s": 12, "mean_spins_with_what_they_induce_μB": {"Cu2": 1.79}, "chief_couplings": [{"pair": "Cu2–Cu2", "distance_Å": 3.14, "neighbours": 2, "spins": "opposed", "J_meV": -2.4}, {"pair": "Cu2–Cu2", "distance_Å": 3.43, "neighbours": 2, "spins": "parallel", "J_meV": -6.85}, {"pair": "Cu2–Cu2", "distance_Å": 4.65, "neighbours": 4, "spins": "opposed", "J_meV": -2.97}, {"pair": "Cu2–Cu2", "distance_Å": 4.81, "neighbours": 2, "spins": "opposed", "J_meV": -6.42}, {"pair": "Cu2–Cu2", "distance_Å": 5.91, "neighbours": 2, "spins": "opposed", "J_meV": -5.11}, {"pair": "Cu2–Cu2", "distance_Å": 5.91, "neighbours": 2, "spins": "opposed", "J_meV": 0.21}, {"pair": "Cu2–Cu2", "distance_Å": 6.28, "neighbours": 2, "spins": "parallel", "J_meV": -3.24}, {"pair": "Cu2–Cu2", "distance_Å": 6.69, "neighbours": 4, "spins": "parallel", "J_meV": 2.57}, {"pair": "Cu2–Cu2", "distance_Å": 6.69, "neighbours": 4, "spins": "parallel", "J_meV": 0.2}]}, "ground_state": {"method": "r²SCAN", "program": "dft", "energy_above_hull_meV_per_atom": 40, "magnetic_order": "antiferromagnetic"}, "notes_on_the_results": {"notes": ["In this calculation it is an insulator, with a gap of 0.52 eV. That is judged on a k-mesh, between whose points so narrow a gap may close. The moment on O1 (0.23 μB) counts as induced, and not as a spin. Induced moments are by Hirshfeld's partitioning.", "All of one atom's couplings add up to: Cu2 +34.9 meV. In such a sum each counts as positive where it favours this order. The model fades them out between 7 and 14 Å, and each sum is of the faded ones, though the chief couplings are given whole. In the model, parallel spins lie 42 meV per spin above this order, with the structure held.", "In the model this order is stable against every small turn, so no spiral, canting or other order lies lower.", "Couplings that oppose this order cancel 38% of those that favour it. The Monte Carlo's figure is sensitive to errors in that share.", "The response is on a k-mesh of 192 points, with a smearing of 0.05 eV.", "On Cu, r²SCAN's magnons are probably too high, as Sr₂CuO₂Cl₂'s are by nearly half.", "The remaining notes are on the crystal's structure and ground state.", "Without a U, the gap in r²SCAN of a compound with moments on an open d shell can be several times too narrow."]}, "run_times": {"this_property": ["r²SCAN single point (20 atoms, 72 k-points, spin-polarised, light settings): 15 s on 4 vCPUs (AMD EPYC).", "r²SCAN single point with exchange couplings (20 atoms, 192 k-points, spin-polarised): 2.7 min on 16 vCPUs (Intel Xeon).", "UppASD, classical Heisenberg Monte Carlo temperature scan with the model's ground state and spin waves (4 spins and 440 couplings per cell, supercells of some thousands of spins): 2.3 min on 2 vCPUs (AMD EPYC).", "Together these used 49 vCPU-minutes."]}}